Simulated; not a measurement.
{"formula": "C10H22N2O4Zn", "space_group": "C2/c", "property": "spin–orbit splittings at the band edges", "method": {"name": "r²SCAN with spin–orbit coupling", "program": "dft", "known_error": "In our tests on 11 semiconductors with no atom heavier than tellurium, r²SCAN's split-off energies were typically 5% under the measured ones (in Carrier and Wei, arXiv:cond-mat/0403409), while its gaps are usually too narrow, and its spin splittings have had only one test against measurement (Sakano et al., arXiv:1205.3005)."}, "notes": ["The bands, and so the gap, were made self-consistent with spin–orbit coupling, with no atom moved.", "The crystal has an inversion, which with time reversal keeps every level twofold, so no band's spins are split.", "Coordinates of k are in the reciprocal axes of the conventional cell.", "The remaining notes are on the crystal's structure and ground state.", "In a crystal of molecules, the gap in r²SCAN+rVV10 was typically 35 to 45% narrower than by G₀W₀ in our tests."], "values": {"r²SCAN_gap_without_the_coupling_eV": 5.46, "r²SCAN_gap_with_the_coupling_eV": 5.45, "valence_top_at": "near k = (0.5, 0.5, −0.17)", "conduction_bottom_at": "near k = (0.75, 0.42, 0.17)", "valence_spin_splitting_meV": 0, "valence_spin_splitting_coefficient_α_eV_Å": 0, "conduction_spin_splitting_meV": 0, "conduction_spin_splitting_coefficient_α_eV_Å": 0}, "structure": {"cell": {"a": 14.805, "b": 7.161, "c": 11.991, "beta": 96.73}, "sites": [["N", "8f", 0.0908, 0.0364, 0.2175], ["H", "8f", -0.0032, 0.2063, 0.1215], ["H", "8f", 0.0751, 0.3329, 0.2148], ["H", "8f", 0.0757, 0.0119, 0.5439], ["H", "8f", 0.0849, 0.4233, 0.523], ["H", "8f", 0.1374, 0.0827, 0.3884], ["H", "8f", 0.1654, 0.1375, 0.6225], ["H", "8f", 0.17, 0.4092, 0.0538], ["H", "8f", 0.1787, 0.1046, 0.0955], ["H", "8f", 0.1913, 0.3995, 0.4663], ["H", "8f", 0.2036, 0.0734, 0.817], ["H", "8f", 0.2105, 0.1707, 0.2922], ["Zn", "4e", 0, 0.8224, 0.25], ["C", "8f", 0.0332, 0.2064, 0.2062], ["C", "8f", 0.1021, 0.3899, 0.8871], ["C", "8f", 0.1301, 0.0038, 0.6132], ["C", "8f", 0.1397, 0.5029, 0.9879], ["C", "8f", 0.165, 0.0563, 0.3096], ["O", "8f", 0.0343, 0.2826, 0.9004], ["O", "8f", 0.1347, 0.3999, 0.7962]], "relaxed_in": "r²SCAN+rVV10", "starting_structure": "a measured one from the Crystallography Open Database"}, "ground_state": {"method": "r²SCAN+rVV10", "program": "dft", "energy_above_hull_meV_per_atom": 107, "magnetic_order": "none"}, "notes_on_the_results": {"notes": ["Without the coupling, neither edge is a threefold level that lies clear of the other bands, so no split-off energy is given.", "The remaining notes are on the crystal's structure and ground state.", "Its volume ends 8% smaller than in the measured structure from which it began. The calculation leaves out thermal and zero-point expansion."]}, "run_times": {"this_property": ["r²SCAN single point, 2 runs (78 atoms): 16 s (16 k-points) and 20 s (72 k-points) on 16 vCPUs.", "r²SCAN single point with band energies, 3 runs (78 atoms, 16 k-points): from 17 s (bands at 17 k-points) to 30 s (bands at 51 k-points) on 16 vCPUs, summing to 74 s.", "r²SCAN+SOC single point with band energies (78 atoms, 16 k-points, with a search for the band edges over many further k-points): 40 s on 16 vCPUs (Intel Xeon).", "Together these used 40 vCPU-minutes."]}}